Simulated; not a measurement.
{"layers_of": "Me-amd", "formula": "C4H9N2", "series": "Only the coverage changes.", "abbreviations": {"Me-amd": "N,N'-dimethylacetamidinate, C4H9N2"}, "face": "CoAl(110)", "about": "Part of a network of reactions for the thermal atomic layer deposition of CoAl on itself. The slab was cut from the crystal at rev-vdW-DF2's lattice (a = 2.839 Å), and is 6.2 Å thick, with its lowest 50% of atoms held and Al and Co outermost. It's the face that NiAl and RhAl have lowest in rev-vdW-DF2, and its surface energy is 5% above that of CoAl's own lowest, (210), at the middle of the film's range of chemical potentials. In rev-vdW-DF2's tests of this slab with Cl, CO and an adatom, a finer k-mesh than the energies' moved an energy of adsorption by up to 0.02 eV (0.8%), a wider cell (where the site was the same) by 0.006 eV (0.3%), and more held layers by 0.04 eV (1.9%), where the percentages are of those energies' mean size. The clean slab has no moment in rev-vdW-DF2, but r²SCAN+rVV10 has a magnetic state that is 41 meV an atom lower, which isn't used.", "method": "Plane-wave PAW DFT in our DFT code. rev-vdW-DF2 made the structures and vibrations, from starts that learned potentials proposed, and r²SCAN+rVV10, optB88-vdW and RPBE are single points on those structures. optB88-vdW is close kin to rev-vdW-DF2, so their agreement shows little. RPBE has no dispersion, so it binds large fragments too weakly, to the slab and to each other. A star marks what is adsorbed. Energies are electronic, with no zero-point energy unless they say so. PET-MAD ran with D3 dispersion. The slab is Al56Co56, with its lowest 56 atoms held, in a cell of 1.60 nm² by 27.5 Å, with a dipole correction. Its k-mesh is 2×2 shifted for structures and 2×2 shifted for energies, which are extrapolated from a Gaussian smearing of 0.2 eV. Each energy had a search for lower electronic states. rev-vdW-DF2's also tested for a magnet, and the other methods have spin only where it found one. Each layer is the lowest that was found with every copy whole and touching the slab, and with no atom of the slab over about 1.8 Å from its site. It has to repeat with the cell, so an order that doesn't fit is missed. Copies may not come within bonding distance, of about 1.25 single bonds, except by metal, Si or B atoms, or as bare P. Nothing here tests a layer against breaking up, or against a compound of the film. The cell holds only a few copies, and some counts can't pack evenly in it. So where the binding jumps, and by how much, depends on the cell as well as on the ligand. ", "known_errors": ["Against 9 binding energies of H, O and small molecules on Ru, Rh and Ir, derived from measurements, the mean absolute error was 0.33 eV (29% of the mean size) in rev-vdW-DF2, 0.49 (43%) in r²SCAN+rVV10, 0.33 (29%) in optB88-vdW and 0.29 (25%) in RPBE. In rev-vdW-DF2, all of them were too strong. RPBE's error is mostly that of NH₃ and two alkanes, which it binds too weakly or not at all. In rev-vdW-DF2, 7 differences between them of over 0.2 eV (0.61 on average) were 25% off, and 100% had the right sign. So rev-vdW-DF2 missed our pass mark (0.2 eV and 25%, with differences under 50% off and 85% right in sign). Trends between faces are barely tested. No measured case had a halogen, a precursor or a large ligand, or was on Mo or a compound.", "Against the 7 densest layers seen in vacuum on Ru and Rh, the mean absolute error was 0.10 of a layer (17% of the mean size) in rev-vdW-DF2, 0.14 (23%) in r²SCAN+rVV10, 0.10 (17%) in optB88-vdW and 0.08 (14%) in RPBE. Ours end where one more molecule binds by under 30 kT, partly at assumed temperatures, and Cl's and Br's were 56% and 31% too dense in rev-vdW-DF2, though slow sticking may limit the measured ones. Against 2 measured falls of binding with coverage on Ru, the mean absolute error was 0.18 eV (41% of the mean size) in rev-vdW-DF2, 0.15 (34%) in r²SCAN+rVV10, 0.18 (40%) in optB88-vdW and 0.07 (16%) in RPBE. So rev-vdW-DF2 met our pass mark (20% in the layers, and 0.2 eV and 50% in the falls). No measured case was of a large ligand, or on Mo or a compound.", "For 42 random fragments and faces, a search twice as long from another seed differed by 0.010 eV a copy on average over 216 counts (4% of their mean change with coverage), and 0.24 at worst, where no atom of the slab had moved by over 0.8 Å. Where one had, it was 0.037 eV a copy on average over 69 counts (11% of their mean change with coverage), and 0.23 at worst.", "In 54 random cases with no spin in the narrower cells, VASP's r²SCAN+rVV10 gave the changes in a copy's mean energy with coverage within 0.011 eV of this program's on average (2.4% of their mean size), and 0.05 eV at worst."], "search": "At each count the learned potential PET-MAD began 48 to 96 relaxations, of ordered and random arrangements and of changes to the lowest. Another learned potential also ranked the lowest, with short anneals. DFT relaxed up to 5 of each count, and a lower one may exist.", "reaction": "4 CH4(g) + 2 NH3(g) → Me-amd* + 6.5 H2(g)", "how_to_read": "A further copy's energy is the mean for those added since the row before. Structures have z from the clean slab's highest atom, and leave out H. Distances between copies leave out H.", "clean_face_in_rev-vdW-DF2": {"sides_Å": [[13.91, 0.0], [-4.64, 11.47]], "repeats_of_its_smallest_cell": 14, "work_function_eV": 5.01, "highest_atoms_Å": "Al 6.95 9.83 -2.12; Al 9.27 6.56 -2.12; Al 11.59 3.28 -2.12; Al 4.64 8.19 -2.12; Al 6.95 4.92 -2.12; Al 9.27 1.64 -2.12; Al 0.00 9.83 -2.12; Al 2.32 6.56 -2.12; Al 4.64 3.28 -2.12; Al 2.32 11.47 -2.12; Al -2.32 8.19 -2.12; Al 0.00 4.92 -2.12; Al 2.32 1.64 -2.12; Al 9.27 11.47 -2.12; Co 6.95 7.38 -2.14; Co 9.27 4.10 -2.14; Co 11.59 0.82 -2.14; Co 4.64 5.74 -2.14; Co 6.95 2.46 -2.14; Co 4.64 10.65 -2.14; Co 0.00 7.37 -2.14; Co 2.32 4.10 -2.14; Co 4.64 0.82 -2.14; Co 2.32 9.01 -2.14; Co 11.59 5.74 -2.14; Co 0.00 2.46 -2.14; Co -2.32 10.65 -2.14; Co 9.27 9.01 -2.14; Al 8.11 8.19 0.00; Al 10.43 4.92 0.00; Al 12.75 1.64 0.00; Al 5.79 6.56 0.00; Al 8.11 3.28 0.00; Al 10.43 0.00 0.00; Al 1.16 8.19 0.00; Al 3.48 4.92 0.00; Al 5.79 1.64 0.00; Al 3.48 9.83 0.00; Al -1.16 6.56 0.00; Al 1.16 3.28 0.00; Al 3.48 0.00 0.00; Al -3.48 9.83 0.00; Co 5.79 9.01 -0.19; Co 8.11 5.74 -0.19; Co 10.43 2.46 -0.19; Co 3.48 7.37 -0.19; Co 5.79 4.10 -0.19; Co 8.11 0.82 -0.19; Co -1.16 9.01 -0.19; Co 1.16 5.74 -0.19; Co 3.48 2.46 -0.19; Co 1.16 10.65 -0.19; Co 10.43 7.38 -0.19; Co -1.16 4.10 -0.19; Co 1.16 0.82 -0.19; Co 8.11 10.65 -0.19"}, "layers": [{"copies": 1, "per_nm²": 0.6, "each_further_copy_eV": {"rev-vdW-DF2": 2.79, "r²SCAN+rVV10": 3.16, "optB88-vdW": 2.71, "RPBE": 4.87, "range": "2.16 eV, 64% of their mean size (0.45 eV without RPBE)", "signs": "agree"}, "in_rev-vdW-DF2": {"copies_by_their_bonds": {"N to 1 Co (×2)": 1}, "bonds_to_the_slab_Å": {"N–Co": "1.93"}, "mean_bader_charge_e": -0.46, "work_function_eV": 4.21, "largest_move_of_a_slab_atom_Å": 0.17, "structure_Å": "C 2.73 6.76 2.72; N 3.71 7.48 1.89; C 4.71 8.09 2.55; C 4.82 7.93 4.05; N 5.62 8.83 1.89; C 6.62 9.53 2.72"}}, {"copies": 2, "per_nm²": 1.3, "each_further_copy_eV": {"rev-vdW-DF2": 2.84, "r²SCAN+rVV10": 3.23, "optB88-vdW": 2.72, "RPBE": 5.07, "range": "2.35 eV, 68% of their mean size (0.51 eV without RPBE)", "signs": "agree"}, "mean_of_all_copies_eV": {"rev-vdW-DF2": 2.81, "r²SCAN+rVV10": 3.19, "optB88-vdW": 2.72, "RPBE": 4.97}, "in_rev-vdW-DF2": {"copies_by_their_bonds": {"N to 1 Co (×2)": 2}, "bonds_to_the_slab_Å": {"N–Co": "1.94"}, "to_the_nearest_other_copy_Å": "3.94", "mean_bader_charge_e": -0.5, "work_function_eV": 3.69, "largest_move_of_a_slab_atom_Å": 0.17, "structure_Å": "C 7.38 0.18 2.72; N 8.37 0.88 1.89; C 9.37 1.49 2.55; C 9.48 1.35 4.05; N 10.28 2.24 1.89; C 11.27 2.95 2.72; C 5.06 8.38 2.72; N 6.02 9.13 1.90; C 7.03 9.72 2.55; C 7.20 9.48 4.04; N 7.92 10.49 1.90; C 8.95 11.15 2.72"}}, {"copies": 3, "per_nm²": 1.9, "each_further_copy_eV": {"rev-vdW-DF2": 2.86, "r²SCAN+rVV10": 3.3, "optB88-vdW": 2.71, "RPBE": 5.1, "range": "2.39 eV, 68% of their mean size (0.59 eV without RPBE)", "signs": "agree"}, "mean_of_all_copies_eV": {"rev-vdW-DF2": 2.83, "r²SCAN+rVV10": 3.23, "optB88-vdW": 2.71, "RPBE": 5.01}, "in_rev-vdW-DF2": {"copies_by_their_bonds": {"N to 1 Co (×2)": 3}, "bonds_to_the_slab_Å": {"N–Co": "1.94"}, "to_the_nearest_other_copy_Å": "3.90 to 3.98", "mean_bader_charge_e": -0.53, "work_function_eV": 3.31, "largest_move_of_a_slab_atom_Å": 0.18, "structure_Å": "C 7.37 0.19 2.74; N 8.35 0.91 1.91; C 9.36 1.50 2.57; C 9.50 1.31 4.06; N 10.26 2.26 1.91; C 11.28 2.93 2.73; C -6.51 10.00 2.73; N -5.54 10.74 1.91; C -4.54 11.35 2.57; C -4.41 11.17 4.07; N -3.64 12.11 1.91; C -2.65 12.79 2.74; C 7.43 5.03 2.74; N 8.38 5.79 1.91; C 9.37 6.43 2.57; C 9.52 6.24 4.06; N 10.23 7.22 1.91; C 11.22 7.92 2.74"}}, {"copies": 4, "per_nm²": 2.5, "each_further_copy_eV": {"rev-vdW-DF2": 3.06, "r²SCAN+rVV10": 3.53, "optB88-vdW": 2.9, "RPBE": 5.38, "range": "2.48 eV, 67% of their mean size (0.63 eV without RPBE)", "signs": "agree"}, "mean_of_all_copies_eV": {"rev-vdW-DF2": 2.88, "r²SCAN+rVV10": 3.3, "optB88-vdW": 2.76, "RPBE": 5.11}, "in_rev-vdW-DF2": {"copies_by_their_bonds": {"N to 1 Co (×2)": 4}, "bonds_to_the_slab_Å": {"N–Co": "1.94 to 1.95"}, "to_the_nearest_other_copy_Å": "3.78 to 3.86", "mean_bader_charge_e": -0.56, "work_function_eV": 2.99, "largest_move_of_a_slab_atom_Å": 0.19, "structure_Å": "C 7.33 0.20 2.74; N 8.33 0.89 1.91; C 9.33 1.49 2.57; C 9.47 1.30 4.07; N 10.24 2.24 1.92; C 11.24 2.92 2.74; C 0.41 5.13 2.73; N 1.40 5.84 1.91; C 2.42 6.41 2.56; C 2.59 6.17 4.05; N 3.31 7.17 1.91; C 4.32 7.85 2.73; C -6.51 10.05 2.74; N -5.53 10.77 1.92; C -4.52 11.36 2.57; C -4.37 11.16 4.07; N -3.61 12.11 1.92; C -2.59 12.76 2.74; C 7.45 5.01 2.74; N 8.39 5.78 1.92; C 9.37 6.42 2.57; C 9.53 6.24 4.07; N 10.23 7.22 1.92; C 11.21 7.94 2.75"}}, {"copies": 5, "per_nm²": 3.1, "each_further_copy_eV": {"rev-vdW-DF2": 3.55, "r²SCAN+rVV10": 3.91, "optB88-vdW": 3.39, "RPBE": 6.89, "range": "3.50 eV, 79% of their mean size (0.52 eV without RPBE)", "signs": "agree"}, "mean_of_all_copies_eV": {"rev-vdW-DF2": 3.02, "r²SCAN+rVV10": 3.43, "optB88-vdW": 2.89, "RPBE": 5.46}, "in_rev-vdW-DF2": {"copies_by_their_bonds": {"N to 1 Co (×2)": 4, "C to 1 Co; N to 1 Al and 1 Co (×2)": 1}, "bonds_to_the_slab_Å": {"C–Co": "1.97", "N–Al": "1.93 to 2.04", "N–Co": "1.94 to 2.07"}, "to_the_nearest_other_copy_Å": "3.21 to 3.36", "mean_bader_charge_e": -0.73, "work_function_eV": 2.74, "largest_move_of_a_slab_atom_Å": 0.26, "structure_Å": "C 7.18 0.71 2.79; N 8.27 1.18 1.93; C 9.34 1.67 2.57; C 9.40 1.57 4.08; N 10.35 2.23 1.90; C 11.46 2.76 2.69; C 0.71 4.85 2.73; N 1.49 5.78 1.92; C 2.42 6.49 2.58; C 2.45 6.41 4.10; N 3.31 7.25 1.92; C 4.26 8.03 2.72; C 7.16 10.38 2.77; N 8.22 10.94 1.94; C 9.24 11.51 2.59; C 9.33 11.36 4.10; N 10.20 12.19 1.94; C 11.20 12.88 2.76; C -2.29 6.38 2.68; N -2.05 7.15 1.45; C -1.53 8.46 1.72; C -2.23 9.20 2.84; N -0.14 8.65 1.55; C 0.51 9.53 2.54; C 8.42 6.55 2.81; N 7.61 5.68 1.95; C 6.65 4.98 2.57; C 6.47 5.09 4.08; N 5.83 4.18 1.88; C 4.84 3.42 2.65"}}, {"copies": 6, "per_nm²": 3.8, "each_further_copy_eV": {"rev-vdW-DF2": 4.85, "r²SCAN+rVV10": 5.46, "optB88-vdW": 4.47, "RPBE": 8.29, "range": "3.82 eV, 66% of their mean size (0.99 eV without RPBE)", "signs": "agree"}, "mean_of_all_copies_eV": {"rev-vdW-DF2": 3.32, "r²SCAN+rVV10": 3.76, "optB88-vdW": 3.15, "RPBE": 5.93}, "in_rev-vdW-DF2": {"copies_by_their_bonds": {"N to 1 Al and 1 Co; N to 1 Co": 2, "N to 1 Al; N to 1 Co": 2, "H to 1 Co; N to 1 Al; N to 1 Al and 1 Co": 2}, "bonds_to_the_slab_Å": {"H–Co": "1.81", "N–Al": "1.97 to 2.23", "N–Co": "1.97 to 2.19"}, "to_the_nearest_other_copy_Å": "2.96 to 3.21", "mean_bader_charge_e": -0.82, "work_function_eV": 2.27, "largest_move_of_a_slab_atom_Å": 0.23, "structure_Å": "C 8.74 -0.90 2.48; N 9.17 0.28 1.72; C 9.53 1.35 2.50; C 9.31 1.27 4.00; N 10.11 2.38 1.92; C 10.55 3.49 2.76; C 0.18 8.89 2.91; N 1.27 8.40 2.10; C 2.35 7.90 2.72; C 2.47 8.01 4.22; N 3.31 7.32 1.99; C 4.36 6.69 2.79; C 7.13 8.89 2.91; N 8.22 8.40 2.10; C 9.30 7.90 2.72; C 9.42 8.01 4.22; N 10.26 7.32 2.00; C 11.31 6.69 2.79; C 7.51 5.22 2.21; N 6.90 4.01 1.67; C 6.56 3.04 2.57; C 6.68 3.31 4.05; N 6.07 1.91 2.09; C 5.71 0.82 2.97; C 0.55 5.22 2.21; N -0.06 4.01 1.67; C -0.40 3.04 2.57; C -0.27 3.31 4.05; N -0.88 1.91 2.10; C -1.25 0.82 2.97; C 3.60 3.49 2.76; N 3.15 2.38 1.92; C 2.58 1.35 2.50; C 2.36 1.27 4.00; N 2.22 0.28 1.72; C 1.79 -0.91 2.48"}}, {"copies": 7, "per_nm²": 4.4, "mean_of_all_copies_eV": {"rev-vdW-DF2": 3.92, "r²SCAN+rVV10": 4.35, "optB88-vdW": 3.74, "RPBE": 6.68}, "in_rev-vdW-DF2": {"copies_by_their_bonds": {"N to 1 Al; N to 1 Co": 3, "N to 1 Al and 1 Co; N to 1 Co": 2, "N to 1 Co (×2)": 1, "N to 1 Al": 1}, "bonds_to_the_slab_Å": {"N–Al": "1.94 to 2.10", "N–Co": "1.93 to 2.14"}, "to_the_nearest_other_copy_Å": "2.87 to 2.92", "mean_bader_charge_e": -0.75, "work_function_eV": 2.58, "largest_move_of_a_slab_atom_Å": 0.84, "structure_Å": "C 9.46 3.60 2.43; N 10.66 3.03 1.87; C 11.63 2.70 2.71; C 11.58 3.03 4.19; N 12.69 2.02 2.25; C 13.57 1.48 3.25; C 2.39 2.33 2.61; N 3.55 2.73 1.84; C 4.57 3.23 2.55; C 4.62 3.11 4.06; N 5.60 3.80 1.92; C 6.64 4.30 2.81; C 0.06 8.07 3.37; N 1.34 8.48 2.86; C 2.24 8.81 3.84; C 1.71 8.86 5.28; N 3.50 9.07 3.59; C 4.40 9.18 4.72; C 4.49 0.03 2.48; N 5.67 0.35 1.69; C 6.77 0.49 2.48; C 6.73 0.43 3.99; N 7.92 0.72 1.90; C 9.05 0.74 2.80; C 0.12 4.79 2.54; N 1.17 5.43 1.78; C 2.27 5.75 2.42; C 2.33 5.68 3.92; N 3.36 6.11 1.67; C 4.51 6.48 2.46; C 6.90 10.72 2.61; N 8.13 10.42 1.92; C 9.21 10.15 2.62; C 9.28 10.05 4.13; N 10.36 10.00 1.96; C 11.50 9.58 2.72; C 11.45 6.28 2.57; N 10.33 6.89 1.88; C 9.22 6.98 2.59; C 9.10 6.50 4.02; N 8.11 7.46 1.99; C 7.03 7.79 2.89"}}, {"copies": 8, "per_nm²": 5.0, "mean_of_all_copies_eV": {"rev-vdW-DF2": 4.69, "r²SCAN+rVV10": 5.17, "optB88-vdW": 4.5, "RPBE": 7.4}, "in_rev-vdW-DF2": {"copies_by_their_bonds": {"N to 1 Al": 2, "H to 1 Co; N to 1 Al": 2, "C to 1 Co; H to 1 Co; N to 1 Al; N to 1 Al and 1 Co": 2, "H to 1 Al; N to 1 Al and 1 Co; N to 1 Co": 2}, "bonds_to_the_slab_Å": {"C–Co": "2.24", "H–Al": "2.01", "H–Co": "1.58 to 1.66", "N–Al": "2.00 to 2.12", "N–Co": "1.92 to 2.08"}, "to_the_nearest_other_copy_Å": "2.80 to 2.86", "mean_bader_charge_e": -0.82, "work_function_eV": 2.87, "largest_move_of_a_slab_atom_Å": 0.69, "structure_Å": "C 7.08 6.94 3.10; N 5.67 6.90 2.75; C 4.88 7.11 3.86; C 5.59 7.08 5.23; N 3.59 7.28 3.80; C 2.86 7.48 5.04; C 0.13 6.94 3.10; N -1.29 6.90 2.75; C -2.07 7.11 3.86; C -1.37 7.07 5.23; N -3.36 7.28 3.80; C -4.09 7.48 5.04; C 5.43 1.75 4.60; N 5.06 1.22 3.31; C 4.33 0.13 3.30; C 3.97 -0.52 4.64; N 3.83 -0.39 2.15; C 3.34 -1.74 2.20; C 12.39 1.75 4.60; N 12.02 1.22 3.31; C 11.28 0.13 3.30; C 10.93 -0.52 4.64; N 10.78 -0.39 2.15; C 10.29 -1.74 2.20; C 6.47 4.11 1.90; N 7.83 4.45 1.52; C 8.72 4.47 2.57; C 8.29 4.28 4.02; N 9.99 4.60 2.27; C 10.92 4.18 3.29; C -0.48 4.11 1.90; N 0.87 4.45 1.52; C 1.77 4.47 2.57; C 1.34 4.28 4.02; N 3.03 4.60 2.27; C 3.97 4.18 3.29; C 8.80 1.67 2.58; N 8.20 0.66 1.75; C 7.57 -0.32 2.34; C 7.64 -0.58 3.82; N 6.93 -1.23 1.53; C 6.38 -2.31 2.31; C 15.75 1.67 2.58; N 15.15 0.66 1.75; C 14.53 -0.32 2.34; C 14.59 -0.58 3.82; N 13.89 -1.23 1.53; C 13.33 -2.31 2.31"}}], "denser_layers": "The search stopped once further copies bound over 3.5 eV more weakly than a lone one on PET-MAD. Beyond 6 in the cell further copies bind over 3.5 eV more weakly than a lone one in rev-vdW-DF2, so those rows are forced packings. A real layer may saturate well before that, or take up more by rebuilding the face further.", "lower_structures": ["In rev-vdW-DF2, with 8 in the cell, a start in which a copy rose out of contact with the slab ended 4.14 eV a cell lower, so that layer is at best metastable."], "whether_the_methods_agree_on_further_copies": {"margin_eV": 0.05, "on_each_member's_sign": {"agree": 6, "disagree": 0}, "on_each_pair's_order": {"agree": 12, "disagree": 0, "too_close_to_tell": 3}}, "doubts": ["Some of these results are doubtful; see the notes after them."], "notes_on_the_results": {"doubts": ["The layer of 2 had the program's warning on its electronic state: unconfirmed nonmagnetic state.", "The layer of 7 had the program's warning on its electronic state: unconfirmed nonmagnetic state.", "The layer of 8 had the program's warning on its electronic state: unconfirmed nonmagnetic state.", "With 7 in the cell, atoms of the slab move by up to 0.8 Å, which the listed structures don't show. So those energies include a lifting of atoms or a rebuilding of the face, which wasn't searched for itself. They can lie several eV a cell above the lowest, so no further copy's energy is listed between such a row and the next."]}, "run_times": ["a search for a fragment's layers with the learned potential PET-MAD (247 atoms): 7,482 s on 16 vCPUs (AMD EPYC).", "anneals by molecular dynamics, and relaxations with a learned potential, and not DFT, 8 runs (127 to 232 atoms): 113 to 196 s each on one shared H100.", "relaxations with a learned potential, and not DFT, 8 runs (127 to 232 atoms): 2 to 7 s each on one shared H100.", "rev-vdW-DF2 relaxation of a slab in our DFT code, 34 runs (112 to 232 atoms): 90 to 1,625 s each on 16 vCPUs (AMD EPYC, Intel Xeon).", "rev-vdW-DF2 single point on a slab in our DFT code, with a search for lower electronic states, 10 runs (112 to 232 atoms): 52 to 3,427 s each on 16 vCPUs (AMD EPYC).", "r²SCAN+rVV10 single point on a slab in our DFT code, with a search for lower electronic states, 9 runs (112 to 232 atoms): 224 to 334 s each on 16 vCPUs (AMD EPYC, Intel Xeon).", "optB88-vdW single point on a slab in our DFT code, with a search for lower electronic states, 9 runs (112 to 232 atoms): 51 to 142 s each on 16 vCPUs (AMD EPYC).", "RPBE single point on a slab in our DFT code, with a search for lower electronic states, 9 runs (112 to 232 atoms): 47 to 95 s each on 16 vCPUs (AMD EPYC)."]}